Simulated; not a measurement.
{"formula": "ZnS", "space_group": "P3m1", "property": "electric field gradients and quadrupole couplings", "method": {"name": "r²SCAN", "program": "dft", "known_error": "In our tests on 74 crystals, 83 quadrupole couplings of various elements lay typically 10% from the measured ones, and within 25% four times in five, though small ones can be far off."}, "notes": ["The gradients are for atoms at rest. Vzz is the tensor's principal value of largest size. A coupling is the size of eQVzz/h, for the isotope's tabulated quadrupole moment Q (Stone, IAEA, INDC(NDS)-0833, 2021). A site's number counts its element's sites in the structure's order.", "The remaining notes are on the crystal's structure and ground state.", "The gap in r²SCAN is typically 20 to 30% too narrow, by our tests."], "values": {"sites": {"Zn1": {"Vzz_1e21_V_per_m2": 0.034, "asymmetry": 0.0, "Vzz_axis": "along c (towards a neighbouring S)", "isotope": "67Zn", "quadrupole_coupling_size_MHz": 0.101, "highest_NQR_line_MHz": 0.03}, "Zn2": {"Vzz_1e21_V_per_m2": 0.065, "asymmetry": 0.0, "Vzz_axis": "along c (towards a neighbouring S)", "isotope": "67Zn", "quadrupole_coupling_size_MHz": 0.193, "highest_NQR_line_MHz": 0.058}, "Zn3": {"Vzz_1e21_V_per_m2": 0.066, "asymmetry": 0.0, "Vzz_axis": "along c (towards a neighbouring S)", "isotope": "67Zn", "quadrupole_coupling_size_MHz": 0.193, "highest_NQR_line_MHz": 0.058}, "Zn4": {"Vzz_1e21_V_per_m2": 0.066, "asymmetry": 0.0, "Vzz_axis": "along c (towards a neighbouring S)", "isotope": "67Zn", "quadrupole_coupling_size_MHz": 0.195, "highest_NQR_line_MHz": 0.058}, "Zn5": {"Vzz_1e21_V_per_m2": 0.065, "asymmetry": 0.0, "Vzz_axis": "along c (towards a neighbouring S)", "isotope": "67Zn", "quadrupole_coupling_size_MHz": 0.193, "highest_NQR_line_MHz": 0.058}, "Zn6": {"Vzz_1e21_V_per_m2": 0.049, "asymmetry": 0.0, "Vzz_axis": "along c (towards a neighbouring S)", "isotope": "67Zn", "quadrupole_coupling_size_MHz": 0.144, "highest_NQR_line_MHz": 0.043}, "Zn7": {"Vzz_1e21_V_per_m2": 0.016, "asymmetry": 0.0, "Vzz_axis": "along c (towards a neighbouring S)", "isotope": "67Zn", "quadrupole_coupling_size_MHz": 0.047, "highest_NQR_line_MHz": 0.014}, "Zn8": {"Vzz_1e21_V_per_m2": -0.067, "asymmetry": 0.0, "Vzz_axis": "along c (towards a neighbouring S)", "isotope": "67Zn", "quadrupole_coupling_size_MHz": 0.198, "highest_NQR_line_MHz": 0.059}, "Zn9": {"Vzz_1e21_V_per_m2": 0.019, "asymmetry": 0.0, "Vzz_axis": "along c (towards a neighbouring S)", "isotope": "67Zn", "quadrupole_coupling_size_MHz": 0.056, "highest_NQR_line_MHz": 0.017}, "Zn10": {"Vzz_1e21_V_per_m2": -0.068, "asymmetry": 0.0, "Vzz_axis": "along c (towards a neighbouring S)", "isotope": "67Zn", "quadrupole_coupling_size_MHz": 0.201, "highest_NQR_line_MHz": 0.06}, "Zn11": {"Vzz_1e21_V_per_m2": -0.067, "asymmetry": 0.0, "Vzz_axis": "along c (towards a neighbouring S)", "isotope": "67Zn", "quadrupole_coupling_size_MHz": 0.199, "highest_NQR_line_MHz": 0.06}, "Zn12": {"Vzz_1e21_V_per_m2": 0.018, "asymmetry": 0.0, "Vzz_axis": "along c (towards a neighbouring S)", "isotope": "67Zn", "quadrupole_coupling_size_MHz": 0.052, "highest_NQR_line_MHz": 0.016}, "Zn13": {"Vzz_1e21_V_per_m2": 0.035, "asymmetry": 0.0, "Vzz_axis": "along c (towards a neighbouring S)", "isotope": "67Zn", "quadrupole_coupling_size_MHz": 0.102, "highest_NQR_line_MHz": 0.031}, "Zn14": {"Vzz_1e21_V_per_m2": 0.066, "asymmetry": 0.0, "Vzz_axis": "along c (towards a neighbouring S)", "isotope": "67Zn", "quadrupole_coupling_size_MHz": 0.196, "highest_NQR_line_MHz": 0.059}, "Zn15": {"Vzz_1e21_V_per_m2": 0.066, "asymmetry": 0.0, "Vzz_axis": "along c (towards a neighbouring S)", "isotope": "67Zn", "quadrupole_coupling_size_MHz": 0.196, "highest_NQR_line_MHz": 0.059}, "Zn16": {"Vzz_1e21_V_per_m2": 0.05, "asymmetry": 0.0, "Vzz_axis": "along c (towards a neighbouring S)", "isotope": "67Zn", "quadrupole_coupling_size_MHz": 0.147, "highest_NQR_line_MHz": 0.044}, "Zn17": {"Vzz_1e21_V_per_m2": 0.016, "asymmetry": 0.0, "Vzz_axis": "along c (towards a neighbouring S)", "isotope": "67Zn", "quadrupole_coupling_size_MHz": 0.047, "highest_NQR_line_MHz": 0.014}, "Zn18": {"Vzz_1e21_V_per_m2": -0.069, "asymmetry": 0.0, "Vzz_axis": "along c (towards a neighbouring S)", "isotope": "67Zn", "quadrupole_coupling_size_MHz": 0.203, "highest_NQR_line_MHz": 0.061}, "Zn19": {"Vzz_1e21_V_per_m2": -0.067, "asymmetry": 0.0, "Vzz_axis": "along c (towards a neighbouring S)", "isotope": "67Zn", "quadrupole_coupling_size_MHz": 0.198, "highest_NQR_line_MHz": 0.059}, "Zn20": {"Vzz_1e21_V_per_m2": -0.067, "asymmetry": 0.0, "Vzz_axis": "along c (towards a neighbouring S)", "isotope": "67Zn", "quadrupole_coupling_size_MHz": 0.198, "highest_NQR_line_MHz": 0.059}, "Zn21": {"Vzz_1e21_V_per_m2": 0.017, "asymmetry": 0.0, "Vzz_axis": "along c (towards a neighbouring S)", "isotope": "67Zn", "quadrupole_coupling_size_MHz": 0.05, "highest_NQR_line_MHz": 0.015}, "Zn22": {"Vzz_1e21_V_per_m2": -0.068, "asymmetry": 0.0, "Vzz_axis": "along c (towards a neighbouring S)", "isotope": "67Zn", "quadrupole_coupling_size_MHz": 0.2, "highest_NQR_line_MHz": 0.06}, "Zn23": {"Vzz_1e21_V_per_m2": -0.066, "asymmetry": 0.0, "Vzz_axis": "along c (towards a neighbouring S)", "isotope": "67Zn", "quadrupole_coupling_size_MHz": 0.194, "highest_NQR_line_MHz": 0.058}, "Zn24": {"Vzz_1e21_V_per_m2": 0.018, "asymmetry": 0.0, "Vzz_axis": "along c (towards a neighbouring S)", "isotope": "67Zn", "quadrupole_coupling_size_MHz": 0.053, "highest_NQR_line_MHz": 0.016}, "S1": {"Vzz_1e21_V_per_m2": 0.082, "asymmetry": 0.0, "isotope": "33S", "quadrupole_coupling_size_MHz": 0.137, "highest_NQR_line_MHz": 0.069}, "S2": {"Vzz_1e21_V_per_m2": 0.09, "asymmetry": 0.0, "isotope": "33S", "quadrupole_coupling_size_MHz": 0.151, "highest_NQR_line_MHz": 0.076}, "S3": {"Vzz_1e21_V_per_m2": 0.091, "asymmetry": 0.0, "isotope": "33S", "quadrupole_coupling_size_MHz": 0.152, "highest_NQR_line_MHz": 0.076}, "S4": {"Vzz_1e21_V_per_m2": 0.09, "asymmetry": 0.0, "isotope": "33S", "quadrupole_coupling_size_MHz": 0.152, "highest_NQR_line_MHz": 0.076}, "S5": {"Vzz_1e21_V_per_m2": 0.092, "asymmetry": 0.0, "isotope": "33S", "quadrupole_coupling_size_MHz": 0.155, "highest_NQR_line_MHz": 0.077}, "S6": {"Vzz_1e21_V_per_m2": 0.017, "asymmetry": 0.0, "isotope": "33S", "quadrupole_coupling_size_MHz": 0.028, "highest_NQR_line_MHz": 0.014}, "S7": {"Vzz_1e21_V_per_m2": 0.007, "asymmetry": 0.0, "isotope": "33S", "quadrupole_coupling_size_MHz": 0.011, "highest_NQR_line_MHz": 0.005}, "S8": {"Vzz_1e21_V_per_m2": 0.21, "asymmetry": 0.0, "isotope": "33S", "quadrupole_coupling_size_MHz": 0.346, "highest_NQR_line_MHz": 0.173}, "S9": {"Vzz_1e21_V_per_m2": 0.01, "asymmetry": 0.0, "isotope": "33S", "quadrupole_coupling_size_MHz": 0.017, "highest_NQR_line_MHz": 0.008}, "S10": {"Vzz_1e21_V_per_m2": 0.2, "asymmetry": 0.0, "isotope": "33S", "quadrupole_coupling_size_MHz": 0.344, "highest_NQR_line_MHz": 0.172}, "S11": {"Vzz_1e21_V_per_m2": 0.21, "asymmetry": 0.0, "isotope": "33S", "quadrupole_coupling_size_MHz": 0.345, "highest_NQR_line_MHz": 0.173}, "S12": {"Vzz_1e21_V_per_m2": 0.008, "asymmetry": 0.0, "isotope": "33S", "quadrupole_coupling_size_MHz": 0.013, "highest_NQR_line_MHz": 0.006}, "S13": {"Vzz_1e21_V_per_m2": 0.081, "asymmetry": 0.0, "isotope": "33S", "quadrupole_coupling_size_MHz": 0.136, "highest_NQR_line_MHz": 0.068}, "S14": {"Vzz_1e21_V_per_m2": 0.091, "asymmetry": 0.0, "isotope": "33S", "quadrupole_coupling_size_MHz": 0.152, "highest_NQR_line_MHz": 0.076}, "S15": {"Vzz_1e21_V_per_m2": 0.093, "asymmetry": 0.0, "isotope": "33S", "quadrupole_coupling_size_MHz": 0.156, "highest_NQR_line_MHz": 0.078}, "S16": {"Vzz_1e21_V_per_m2": 0.019, "asymmetry": 0.0, "isotope": "33S", "quadrupole_coupling_size_MHz": 0.032, "highest_NQR_line_MHz": 0.016}, "S17": {"Vzz_1e21_V_per_m2": 0.009, "asymmetry": 0.0, "isotope": "33S", "quadrupole_coupling_size_MHz": 0.015, "highest_NQR_line_MHz": 0.007}, "S18": {"Vzz_1e21_V_per_m2": 0.2, "asymmetry": 0.0, "isotope": "33S", "quadrupole_coupling_size_MHz": 0.344, "highest_NQR_line_MHz": 0.172}, "S19": {"Vzz_1e21_V_per_m2": 0.21, "asymmetry": 0.0, "isotope": "33S", "quadrupole_coupling_size_MHz": 0.345, "highest_NQR_line_MHz": 0.172}, "S20": {"Vzz_1e21_V_per_m2": 0.21, "asymmetry": 0.0, "isotope": "33S", "quadrupole_coupling_size_MHz": 0.345, "highest_NQR_line_MHz": 0.172}, "S21": {"Vzz_1e21_V_per_m2": 0.006, "asymmetry": 0.0, "isotope": "33S", "quadrupole_coupling_size_MHz": 0.011, "highest_NQR_line_MHz": 0.005}, "S22": {"Vzz_1e21_V_per_m2": 0.21, "asymmetry": 0.0, "isotope": "33S", "quadrupole_coupling_size_MHz": 0.344, "highest_NQR_line_MHz": 0.172}, "S23": {"Vzz_1e21_V_per_m2": 0.21, "asymmetry": 0.0, "isotope": "33S", "quadrupole_coupling_size_MHz": 0.348, "highest_NQR_line_MHz": 0.174}, "S24": {"Vzz_1e21_V_per_m2": 0.009, "asymmetry": 0.0, "isotope": "33S", "quadrupole_coupling_size_MHz": 0.015, "highest_NQR_line_MHz": 0.007}}}, "structure": {"cell": {"a": 3.81, "c": 74.755}, "sites": [["Zn", "1a", 0, 0, 0], ["Zn", "1a", 0, 0, 0.0834], ["Zn", "1a", 0, 0, 0.1668], ["Zn", "1a", 0, 0, 0.2501], ["Zn", "1a", 0, 0, 0.3335], ["Zn", "1a", 0, 0, 0.4169], ["Zn", "1a", 0, 0, 0.5417], ["Zn", "1a", 0, 0, 0.7084], ["Zn", "1a", 0, 0, 0.8751], ["Zn", "1b", "1/3", "2/3", 0.1251], ["Zn", "1b", "1/3", "2/3", 0.2918], ["Zn", "1b", "1/3", "2/3", 0.4585], ["Zn", "1b", "1/3", "2/3", 0.5834], ["Zn", "1b", "1/3", "2/3", 0.6667], ["Zn", "1b", "1/3", "2/3", 0.7501], ["Zn", "1b", "1/3", "2/3", 0.8335], ["Zn", "1b", "1/3", "2/3", 0.9584], ["Zn", "1c", "2/3", "1/3", 0.0417], ["Zn", "1c", "2/3", "1/3", 0.2084], ["Zn", "1c", "2/3", "1/3", 0.3752], ["Zn", "1c", "2/3", "1/3", 0.5001], ["Zn", "1c", "2/3", "1/3", 0.625], ["Zn", "1c", "2/3", "1/3", 0.7918], ["Zn", "1c", "2/3", "1/3", 0.9167], ["S", "1a", 0, 0, 0.0312], ["S", "1a", 0, 0, 0.1146], ["S", "1a", 0, 0, 0.198], ["S", "1a", 0, 0, 0.2813], ["S", "1a", 0, 0, 0.3647], ["S", "1a", 0, 0, 0.4481], ["S", "1a", 0, 0, 0.573], ["S", "1a", 0, 0, 0.7397], ["S", "1a", 0, 0, 0.9063], ["S", "1b", "1/3", "2/3", 0.1563], ["S", "1b", "1/3", "2/3", 0.3231], ["S", "1b", "1/3", "2/3", 0.4897], ["S", "1b", "1/3", "2/3", 0.6146], ["S", "1b", "1/3", "2/3", 0.6979], ["S", "1b", "1/3", "2/3", 0.7813], ["S", "1b", "1/3", "2/3", 0.8647], ["S", "1b", "1/3", "2/3", 0.9896], ["S", "1c", "2/3", "1/3", 0.073], ["S", "1c", "2/3", "1/3", 0.2397], ["S", "1c", "2/3", "1/3", 0.4064], ["S", "1c", "2/3", "1/3", 0.5313], ["S", "1c", "2/3", "1/3", 0.6563], ["S", "1c", "2/3", "1/3", 0.8231], ["S", "1c", "2/3", "1/3", 0.948]], "relaxed_in": "r²SCAN", "starting_structure": "a calculated one from the Materials Project"}, "ground_state": {"method": "r²SCAN", "program": "dft", "energy_above_hull_meV_per_atom": 0, "magnetic_order": "none"}, "run_times": {"this_property": ["r²SCAN single point with electric field gradients (48 atoms, 100 k-points): 81 s on 16 vCPUs (Intel Xeon)."]}}